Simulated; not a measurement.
{"material": "amorphous Al₆₅La₃₅ oxide", "family": "amorphous high-κ oxides", "design": {"base": "Al", "second": "La", "second_percent": 35, "third": null, "third_percent": 0, "fourth": null, "fourth_percent": 0, "nitrogen": 0}, "nominal_atomic_percent": {"Al": 26.0, "La": 14.0, "O": 60.0}, "method": "One cell of this glass, which learned potentials quenched from the melt and DFT then relaxed. One cell's values scatter about the glass's. Springs kept the hot anions from pairing. So fast a quench leaves more disorder than a real glass has, and the composition may really crystallise or unmix. VASP then calculated the cells in r²SCAN+rVV10 at one k-point, without spin. A cell counts as relaxed if no force is over 0.15 eV/Å. A learned potential proposes how the ions follow a strain or a field, and directions in which it slides are pinned. That can leave one cell's modulus a fifth too high. The moduli are Voigt's averages, an upper bound. Neighbours are counted within 1.32 times the cation's usual distance to its three nearest anions, and their means are over the cations. The mean bond length averages each kind of bond's median. The formation energy is from the elements' crystals and molecules, whose runs had their own cutoff and k-meshes, with no correction. The electrons' responses are plain r²SCAN's. The spectrum is of independent electrons on a finer mesh, with the empty bands raised by HSE06's shift. Tauc's line is fitted where α is 30,000 to 200,000 per cm, and no gap is given where it ends well below the cells' lowest transitions. The index is at 633 nm, from ε∞ in a finite field, with that spectrum's dispersion.", "check_against_measurements": {"summary": "Against measurements on dense films and bulk glasses of oxides and oxynitrides, this method's mean error, and its root-mean-square error in a change, were: density 1% low and 5% (45 cases); Young's modulus 18% low and 21% (29 cases); index 1% high and 3% (34 cases); dielectric constant κ 3% low and 37% (76 cases); Tauc gap 13% low and 23% (31 cases, and 1 with no value). Over amorphous materials of all sorts, they were 1% high and 2% for 50 bond lengths, and 1% high and 13% for 53 coordination numbers. No formation energy or thermal conductivity was compared.", "properties": {"density": {"bar": "met", "least_change_taken_as_resolved": "12%"}, "Young's modulus": {"bar": "missed, with an error in a change of 21% (23% among films), against a bar of 11% and 64% for predicting no change", "least_change_taken_as_resolved": "26%"}, "refractive index": {"bar": "missed, with an error in a change of 4.1% among films, against a bar of 3.5% and 19% for predicting no change", "least_change_taken_as_resolved": "7%"}, "dielectric constant κ": {"bar": "missed, with an error in a change of 37% (45% among films), against a bar of 15% and 90% for predicting no change", "least_change_taken_as_resolved": "57%"}, "Tauc gap": {"bar": "missed, with an error in a change of 23%, against a bar of 9% and 39% for predicting no change", "least_change_taken_as_resolved": "26%"}, "mean bond length": {"bar": "missed, with an error in a change of 2.7% among films, against a bar of 2% and 22% for predicting no change", "least_change_taken_as_resolved": "4%"}, "mean coordination number": {"bar": "missed, with an error in a change of 13% (15% among films), against a bar of 10% and 69% for predicting no change", "least_change_taken_as_resolved": "17%"}}}, "doubts": [], "atoms_in_the_cell": {"Al": 26, "La": 14, "O": 60}, "density_g_per_cm3": 4.769, "youngs_modulus_gpa": 108.504, "mean_coordination": 5.625, "mean_bond_length_angstrom": 2.169, "formation_energy_ev_per_atom": -3.462, "static_dielectric_constant": 18.006, "refractive_index": 1.867, "tauc_gap_ev": 5.762, "bulk_modulus_gpa": 100.133, "shear_modulus_gpa": 41.119, "electronic_dielectric_constant": 3.41, "hse06_gap_between_levels_at_gamma_ev": 5.294, "failures": [], "structure_from_the_learned_potential": {"cubic_cell_side_angstrom": 10.774, "positions_angstrom": {"Al": [[10.313, 8.833, 1.176], [0.942, 3.573, 1.513], [8.509, 10.553, 9.743], [3.674, 8.69, 3.374], [3.068, 4.061, 3.677], [7.498, 1.341, 3.787], [0.35, 0.842, 7.8], [5.699, 1.034, 9.787], [1.203, 9.977, 3.318], [9.564, 3.782, 3.876], [5.625, 6.405, 2.943], [5.894, 6.27, 0.029], [5.622, 0.972, 6.569], [3.709, 6.282, 5.634], [2.849, 2.666, 6.136], [8.625, 6.564, 2.587], [9.902, 2.33, 10.072], [5.509, 9.085, 5.235], [10.299, 6.04, 0.335], [3.227, 6.849, 8.591], [8.253, 5.159, 9.015], [1.747, 2.742, 9.165], [3.659, 2.626, 0.634], [0.552, 1.838, 5.132], [10.075, 1.013, 2.318], [5.285, 3.996, 5.106]], "La": [[0.517, 5.035, 7.38], [2.56, 10.123, 10.355], [7.297, 3.269, 1.076], [8.421, 2.527, 7.161], [6.917, 9.526, 1.676], [9.845, 8.016, 8.597], [4.839, 4.115, 8.438], [7.661, 6.204, 5.964], [2.334, 9.443, 6.456], [9.176, 9.69, 5.618], [4.221, 1.145, 3.343], [5.994, 8.574, 8.514], [2.704, 6.428, 1.116], [0.621, 6.88, 4.212]], "O": [[1.756, 6.054, 8.981], [2.835, 10.196, 4.02], [7.094, 0.354, 10.536], [8.007, 3.015, 3.698], [0.373, 7.647, 0.186], [3.114, 3.475, 10.024], [6.433, 7.934, 0.008], [5.725, 5.346, 1.539], [6.375, 1.213, 2.454], [5.458, 5.785, 4.603], [10.001, 1.014, 6.273], [9.268, 5.525, 3.881], [6.974, 8.472, 5.871], [0.106, 2.793, 8.308], [1.707, 1.216, 6.403], [3.597, 4.441, 5.59], [9.038, 9.322, 0.1], [4.915, 10.141, 6.532], [8.715, 0.168, 3.268], [9.694, 0.855, 9.076], [9.891, 5.735, 9.459], [8.088, 9.658, 8.269], [3.311, 0.989, 1.15], [7.027, 0.949, 5.464], [2.004, 6.744, 6.109], [2.522, 3.452, 7.659], [0.674, 5.289, 1.406], [4.769, 3.439, 3.513], [2.029, 8.387, 2.563], [10.518, 2.974, 2.62], [6.627, 4.995, 9.809], [5.325, 9.698, 3.586], [0.452, 0.803, 3.723], [4.286, 6.381, 10.006], [0.523, 9.112, 4.725], [0.703, 2.852, 10.73], [0.351, 9.781, 7.633], [6.416, 3.984, 6.429], [4.488, 2.073, 5.844], [4.67, 10.431, 9.7], [4.061, 7.999, 5.028], [7.136, 7.295, 3.052], [8.737, 5.683, 1.101], [5.332, 2.49, 10.755], [8.853, 4.697, 7.35], [2.133, 2.757, 4.482], [3.112, 8.581, 8.565], [10.423, 3.409, 5.35], [9.247, 1.628, 0.855], [4.43, 6.368, 7.338], [0.361, 10.304, 1.683], [2.674, 5.753, 3.501], [9.786, 7.34, 6.266], [7.696, 6.83, 8.297], [4.497, 7.588, 2.256], [1.774, 0.948, 9.038], [9.717, 7.936, 2.552], [2.699, 3.54, 1.91], [8.514, 3.371, 9.686], [6.048, 1.646, 8.146]]}}, "structure_relaxed_by_dft": {"cubic_cell_side_angstrom": 10.789, "positions_angstrom": {"Al": [[10.345, 8.844, 1.17], [0.95, 3.577, 1.516], [8.528, 10.576, 9.755], [3.669, 8.694, 3.377], [3.075, 4.067, 3.682], [7.509, 1.346, 3.792], [0.344, 0.855, 7.805], [5.717, 1.034, 9.806], [1.204, 9.993, 3.319], [9.579, 3.792, 3.875], [5.639, 6.42, 2.941], [5.912, 6.281, 0.027], [5.629, 0.966, 6.581], [3.699, 6.283, 5.636], [2.853, 2.674, 6.144], [8.644, 6.575, 2.579], [9.922, 2.337, 10.086], [5.506, 9.079, 5.239], [10.325, 6.048, 0.325], [3.225, 6.859, 8.61], [8.264, 5.166, 9.026], [1.755, 2.745, 9.181], [3.68, 2.636, 0.651], [0.554, 1.852, 5.132], [10.095, 1.015, 2.323], [5.299, 4.016, 5.11]], "La": [[0.52, 5.046, 7.406], [2.564, 10.157, 10.392], [7.316, 3.273, 1.062], [8.42, 2.527, 7.187], [6.936, 9.549, 1.674], [9.834, 8.031, 8.61], [4.829, 4.126, 8.452], [7.682, 6.211, 5.963], [2.33, 9.465, 6.476], [9.192, 9.721, 5.63], [4.23, 1.144, 3.372], [6.003, 8.585, 8.517], [2.713, 6.414, 1.116], [0.613, 6.889, 4.241]], "O": [[1.78, 6.017, 9.026], [2.836, 10.203, 4.025], [7.113, 0.351, 10.553], [8.024, 3.021, 3.683], [0.382, 7.655, 0.174], [3.131, 3.453, 10.039], [6.452, 7.949, 0.006], [5.736, 5.358, 1.538], [6.378, 1.197, 2.464], [5.46, 5.8, 4.603], [10.007, 1.036, 6.278], [9.281, 5.535, 3.877], [6.982, 8.476, 5.874], [0.109, 2.797, 8.328], [1.7, 1.225, 6.409], [3.614, 4.44, 5.61], [9.081, 9.342, 0.082], [4.921, 10.146, 6.535], [8.731, 0.172, 3.276], [9.701, 0.869, 9.077], [9.903, 5.749, 9.463], [8.095, 9.68, 8.279], [3.311, 1.005, 1.185], [7.035, 0.959, 5.473], [1.992, 6.738, 6.133], [2.526, 3.45, 7.673], [0.675, 5.295, 1.407], [4.774, 3.441, 3.524], [2.03, 8.404, 2.552], [10.54, 2.982, 2.627], [6.639, 5.008, 9.819], [5.324, 9.692, 3.589], [0.449, 0.801, 3.732], [4.301, 6.405, 10.02], [0.518, 9.125, 4.726], [0.71, 2.863, 10.743], [0.326, 9.806, 7.625], [6.423, 3.993, 6.441], [4.485, 2.059, 5.859], [4.682, 10.446, 9.729], [4.047, 8.003, 5.036], [7.153, 7.304, 3.045], [8.76, 5.685, 1.093], [5.344, 2.485, 10.773], [8.86, 4.698, 7.364], [2.131, 2.771, 4.489], [3.073, 8.59, 8.585], [10.443, 3.424, 5.351], [9.275, 1.632, 0.854], [4.422, 6.387, 7.346], [0.363, 10.321, 1.684], [2.675, 5.765, 3.542], [9.811, 7.332, 6.276], [7.703, 6.835, 8.302], [4.49, 7.587, 2.26], [1.769, 0.945, 9.043], [9.733, 7.951, 2.543], [2.712, 3.578, 1.905], [8.532, 3.381, 9.704], [6.062, 1.638, 8.16]]}}, "run_times": ["melt and quench on the learned potential PET-MAD-S 1.6 (with VASP's single points, to correct its pressure), 6 runs (100 atoms): 4,801 to 5,242 s each on 4 vCPUs (AMD EPYC).", "r²SCAN+rVV10 relaxation in VASP, 6 runs (100 atoms): 450 to 1,632 s each on 16 vCPUs (AMD EPYC).", "r²SCAN response to a field in VASP, 4 runs (100 atoms): 1,415 to 2,348 s each on 16 vCPUs (AMD EPYC).", "r²SCAN+rVV10 force constants in VASP, 4 runs (100 atoms): 585 to 929 s each on 16 vCPUs (AMD EPYC, Intel Xeon).", "r²SCAN+rVV10 elastic constants in VASP, 6 runs (100 atoms): 993 to 2,954 s each on 16 vCPUs (AMD EPYC, Intel Xeon).", "HSE06 levels in VASP, 4 runs (100 atoms): 166 to 208 s each on 16 vCPUs (AMD EPYC).", "r²SCAN optical spectrum in VASP, 4 runs (100 atoms): 697 to 1,065 s each on 16 vCPUs (AMD EPYC).", "a step, with no result: 4,207 s on 16 vCPUs (AMD EPYC)."]}